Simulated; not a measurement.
{"material": "P-6m2 NbN(10-10) on Pmn2₁ WTe₂(001)", "family": "joints between two conductors", "design": {"substrate": "WTe2", "film": "NbN P-6m2", "fit": 1}, "method": "One abrupt interface between two stoichiometric slabs in vacuum, at 0 K, with the film strained to the substrate. Indices are on the axes of each space group's standard setting. Each crystal was relaxed beforehand in r²SCAN+rVV10 in VASP. The learned potential PET-MAD ranked its faces and endings, and with D3 chose the arrangement, and but for magnetic metals and some other magnets set the film's thinning and inner displacements and each slab's far face, which DFT holds as they are. r²SCAN+rVV10 in our DFT code (PAW, 480 eV, dipole correction) relaxed up to 6 Å on each side of the interface, and the same atoms of each slab alone, for up to three pairs of endings. The values are those of the pair with the highest work of separation less the cost of its two cuts, which is the potential's less what the bare slabs gain in DFT.", "check_against_measurements": {"summary": "The works were compared with published values for 30 pairs. The 6 pairs of solid elements, whose values rest on estimated surface energies, were 0.27 J/m² off (root mean square), but the 24 of a metal on a carbide, nitride or boride, mostly measured as liquid drops and then raised by 28% (the median by which the solid metals' calculated surface energies exceed their liquids' measured surface tensions), were 1.3 J/m² too high on average, and their differences hardly beat predicting none (1.15 against 1.26 J/m²). The work functions of 41 faces, nearly all of elements, were 0.31 eV off, and 0.11 eV too low on average. Works between other compounds, and the distance, are unchecked. About a fifth of the library was added after this comparison: most of its magnets, ordered alloys and semimetals, every crystal of over 24 atoms, and those with Pr, Nd or a noble gas.", "properties": {"work of separation": {"bar": "missed, with an error in a change of 1.18 J/m², against a bar of 0.45 and 1.44 for predicting no change", "least_change_taken_as_resolved": "1.45 J/m²"}, "contact potential": {"bar": "missed, with an error in a change of 0.41 eV, against a bar of 0.30 and 0.82 for predicting no change", "least_change_taken_as_resolved": "0.45 eV"}}}, "warnings": ["Nothing tests how far the two crystals would react in time, or whether this interface could be grown. Other faces, endings or oxygen contents can give very different values."], "caution": "Some of these results are doubtful; see the notes after them.", "substrate": {"formula": "WTe2", "space_group": "Pmn2_1", "lattice_lengths_A": [3.497, 6.279, 14.387], "face": "(001)", "cells_in_the_ending": 1, "outer_planes_before_relaxing": "Te, Te at 0.6 Å, W₂ at 2.1 Å", "on_the_relaxed_bare_face": "each element's outermost atom lies at a depth of 0.0 Å for Te and 2.0 Å for W", "bare_work_function_eV": 4.66}, "film": {"formula": "NbN", "space_group": "P-6m2", "lattice_lengths_A": [2.948, 2.948, 2.873], "face": "(10-10)", "cells_in_the_ending": 1, "outer_planes_before_relaxing": "N, Nb at 0.9 Å, N at 2.6 Å", "on_the_relaxed_bare_face": "each element's outermost atom lies at a depth of 0.0 Å for N and 0.6 Å for Nb", "note": "The lattice lengths are the unstrained crystal's, and the bare levels the strained film's.", "bare_work_function_eV": 5.46}, "fit": "15 cells of NbN(10-10) on 6 of WTe₂(001), with [4-843] along [310], in 131.7 Å² and 222 atoms; the film is strained by +3.2% and +0.5% in the plane and −0.9% along its normal", "values": {"work_of_separation_J_per_m2": 0.4, "shortest_distance_across_A": 3.27, "contact_potential_eV": 0.8}, "standard_errors": {}, "definitions": {"work_of_separation_J_per_m2": "The energy to part the interface into two relaxed slabs, with the film still strained.", "shortest_distance_across_A": "The shortest distance between an atom of the substrate and one of the film.", "contact_potential_eV": "The film's work function less the substrate's, on the bare faces that join."}, "search": ["the learned potential PET-MAD, with D3's dispersion, relaxed 32 placings, and has a work of separation of 0.52 J/m² for this one", "WTe₂ ends, before relaxing and in one cell of its face, in Te, Te at 0.6 Å, W₂ at 2.1 Å", "NbN ends, before relaxing and in one cell of its face, in N, Nb at 0.9 Å, N at 2.6 Å"], "other_endings": [], "bonding": "shortest distance across 3.27 Å (N–Te, the film's atom first); contacts within 1.17 times their covalent radii and 0.7 Å of both atoms' shortest: none", "structure": {"cell_A": [[10.49, 6.279, 0.0], [-10.49, 6.279, 0.0], [0.0, 0.0, 38.4]], "symbols": "Te Te W W Te Te Te Te W W Te Te Te Te W W Te Te Te Te W W Te Te Te Te W W Te Te Te Te W W Te Te Te Te W W Te Te Te Te W W Te Te Te Te W W Te Te Te Te W W Te Te Te Te W W Te Te Te Te W W Te Te Nb N Nb N Nb N Nb N Nb N Nb N Nb N Nb N Nb N Nb N Nb N Nb N Nb N Nb N Nb N Nb N Nb N Nb N Nb N Nb N Nb N Nb N Nb N Nb N Nb N Nb N Nb N Nb N Nb N Nb N Nb N Nb N Nb N Nb N Nb N Nb N Nb N Nb N Nb N Nb N Nb N Nb N Nb N Nb N Nb N Nb N Nb N Nb N Nb N Nb N Nb N Nb N Nb N Nb N Nb N Nb N Nb N Nb N Nb N Nb N Nb N Nb N Nb N Nb N Nb N Nb N Nb N Nb N Nb N Nb N Nb N Nb N Nb N Nb N Nb N", "substrate_atoms": 72, "positions_from_the_learned_potential_A": [[-5.24, 8.16, 6.77], [3.5, 4.99, 7.38], [3.5, 2.51, 8.75], [-5.25, 6.55, 8.96], [5.24, 4.06, 10.31], [-6.99, 7.17, 10.94], [3.51, 4.48, 14.01], [-5.21, 7.69, 14.55], [5.34, 3.86, 15.93], [3.6, 6.11, 16.15], [3.46, 2.38, 17.45], [5.26, 5.42, 18.14], [-1.74, 8.16, 6.77], [7.0, 4.99, 7.38], [-3.49, 8.79, 8.75], [-1.75, 6.55, 8.96], [-1.75, 10.34, 10.31], [-3.5, 7.17, 10.94], [6.99, 4.57, 13.91], [-1.77, 7.72, 14.48], [-1.82, 10.19, 15.89], [6.91, 6.15, 16.12], [-3.44, 8.61, 17.53], [8.78, 5.52, 18.03], [1.76, 1.88, 6.77], [0.0, 4.99, 7.38], [0.01, 2.51, 8.75], [-8.74, 6.55, 8.96], [1.74, 4.06, 10.31], [-0.0, 0.9, 10.94], [-0.02, 4.55, 13.87], [1.7, 1.44, 14.48], [1.64, 3.91, 15.88], [-0.09, 6.16, 16.06], [-0.0, 2.33, 17.51], [1.7, 5.53, 18.02], [1.76, 8.16, 6.77], [0.0, 11.27, 7.38], [0.01, 8.79, 8.75], [1.75, 6.55, 8.96], [1.74, 10.34, 10.31], [-0.0, 7.17, 10.94], [0.02, 10.75, 13.97], [1.79, 7.64, 14.6], [1.85, 10.15, 15.9], [0.1, 12.4, 16.1], [0.01, 8.65, 17.44], [-8.67, 5.5, 18.07], [5.25, 8.16, 6.77], [-6.99, 4.99, 7.38], [3.5, 8.79, 8.75], [5.24, 6.55, 8.96], [-5.25, 4.06, 10.31], [3.5, 7.17, 10.94], [-7.0, 4.53, 13.86], [5.22, 7.69, 14.53], [-5.32, 3.92, 15.87], [-7.07, 6.19, 16.02], [3.55, 8.62, 17.51], [-5.25, 5.62, 17.95], [-1.74, 1.88, 6.77], [-3.49, 4.99, 7.38], [-3.49, 2.51, 8.75], [8.74, 6.55, 8.96], [-1.75, 4.06, 10.31], [6.99, 7.17, 10.94], [-3.49, 4.46, 13.94], [-1.73, 1.36, 14.6], [-1.69, 3.87, 15.89], [-3.41, 6.15, 16.04], [-3.53, 2.39, 17.44], [-1.78, 5.49, 18.06], [-3.14, 4.69, 31.63], [-3.14, 6.78, 30.84], [-2.09, 5.73, 29.15], [-2.09, 7.82, 28.3], [-3.14, 4.68, 26.62], [-3.14, 6.78, 25.77], [-2.09, 5.73, 24.08], [-2.09, 7.82, 23.24], [-1.05, 6.78, 21.5], [-3.14, 6.76, 20.87], [5.25, 8.87, 31.63], [-5.24, 4.68, 30.84], [-4.19, 3.64, 29.15], [-4.19, 5.73, 28.3], [5.25, 8.87, 26.62], [-5.24, 4.68, 25.77], [-4.19, 3.64, 24.08], [-4.19, 5.73, 23.24], [-3.14, 4.68, 21.51], [-5.24, 4.67, 20.9], [3.15, 6.78, 31.63], [3.15, 8.87, 30.84], [4.2, 7.82, 29.15], [4.2, 9.92, 28.3], [3.15, 6.78, 26.62], [3.16, 8.87, 25.77], [4.2, 7.82, 24.08], [4.2, 9.92, 23.25], [5.25, 8.88, 21.5], [3.14, 8.88, 20.88], [1.06, 4.69, 31.63], [1.06, 6.78, 30.84], [2.1, 5.73, 29.15], [2.1, 7.82, 28.3], [1.05, 4.68, 26.62], [1.06, 6.78, 25.77], [2.11, 5.73, 24.08], [2.1, 7.83, 23.25], [3.15, 6.79, 21.51], [1.05, 6.79, 20.88], [-5.24, 6.78, 31.63], [-5.24, 8.87, 30.84], [-4.19, 7.82, 29.15], [-4.19, 9.92, 28.3], [-5.24, 6.78, 26.62], [-5.24, 8.87, 25.77], [-4.19, 7.82, 24.07], [-4.19, 9.92, 23.23], [-3.15, 8.87, 21.46], [-5.24, 8.86, 20.85], [-7.34, 4.69, 31.63], [-7.34, 6.78, 30.84], [-6.29, 5.73, 29.15], [-6.29, 7.82, 28.3], [-7.34, 4.68, 26.62], [-7.33, 6.78, 25.77], [-6.29, 5.73, 24.08], [-6.28, 7.82, 23.23], [-5.24, 6.78, 21.49], [-7.33, 6.76, 20.87], [1.06, 8.87, 31.63], [1.06, 10.96, 30.84], [2.1, 9.92, 29.15], [-8.39, 5.73, 28.3], [1.05, 8.87, 26.62], [1.06, 10.96, 25.77], [2.1, 9.91, 24.08], [-8.38, 5.73, 23.24], [-7.34, 4.68, 21.51], [1.04, 10.96, 20.9], [-1.04, 6.78, 31.63], [-1.04, 8.87, 30.84], [0.01, 7.82, 29.15], [0.01, 9.92, 28.3], [-1.04, 6.78, 26.62], [-1.04, 8.87, 25.77], [0.01, 7.82, 24.08], [-0.0, 9.92, 23.24], [1.05, 8.87, 21.49], [-1.05, 8.87, 20.86], [3.15, 2.59, 31.63], [3.15, 4.68, 30.84], [4.2, 3.64, 29.15], [4.2, 5.73, 28.3], [3.15, 2.59, 26.62], [3.16, 4.68, 25.77], [4.2, 3.64, 24.06], [4.2, 5.73, 23.24], [5.25, 4.69, 21.48], [3.16, 4.7, 20.87], [-9.43, 6.78, 31.63], [1.06, 2.59, 30.84], [2.1, 1.54, 29.15], [2.1, 3.64, 28.3], [-9.44, 6.78, 26.62], [1.06, 2.59, 25.77], [2.11, 1.54, 24.07], [2.11, 3.64, 23.23], [3.16, 2.59, 21.46], [1.07, 2.59, 20.86], [-1.04, 10.97, 31.63], [9.45, 6.78, 30.84], [0.01, 12.01, 29.15], [0.01, 1.55, 28.3], [-1.04, 10.96, 26.62], [9.45, 6.78, 25.77], [0.01, 12.01, 24.08], [0.01, 1.55, 23.24], [-9.44, 6.79, 21.5], [9.46, 6.79, 20.88], [-3.14, 8.87, 31.63], [7.35, 4.68, 30.84], [-2.09, 9.92, 29.15], [8.4, 5.73, 28.3], [-3.14, 8.87, 26.62], [7.35, 4.68, 25.77], [-2.09, 9.91, 24.07], [8.4, 5.73, 23.24], [-1.05, 10.96, 21.49], [7.34, 4.69, 20.86], [-1.04, 2.59, 31.63], [-1.04, 4.68, 30.84], [0.01, 3.64, 29.15], [0.01, 5.73, 28.3], [-1.04, 2.59, 26.62], [-1.04, 4.68, 25.77], [0.01, 3.64, 24.07], [0.01, 5.73, 23.25], [1.07, 4.69, 21.49], [-1.03, 4.68, 20.9], [7.35, 6.78, 31.63], [-3.14, 2.59, 30.84], [-2.09, 1.54, 29.15], [-2.09, 3.64, 28.3], [7.35, 6.78, 26.62], [-3.14, 2.59, 25.77], [-2.09, 1.54, 24.08], [-2.09, 3.64, 23.25], [-1.03, 2.59, 21.49], [-3.13, 2.59, 20.88], [5.25, 4.69, 31.63], [5.25, 6.78, 30.84], [6.3, 5.73, 29.15], [6.3, 7.82, 28.3], [5.25, 4.68, 26.62], [5.25, 6.78, 25.77], [6.3, 5.73, 24.07], [6.31, 7.83, 23.25], [7.35, 6.79, 21.5], [5.25, 6.81, 20.89]], "relaxed_positions_A": [[-5.24, 8.16, 6.77], [3.5, 4.99, 7.38], [3.5, 2.51, 8.75], [-5.25, 6.55, 8.96], [5.24, 4.06, 10.31], [-6.99, 7.17, 10.94], [3.49, 4.37, 13.99], [-5.25, 7.57, 14.58], [5.24, 3.75, 15.95], [3.48, 5.98, 16.18], [3.48, 2.19, 17.53], [5.24, 5.35, 18.15], [-1.74, 8.16, 6.77], [7.0, 4.99, 7.38], [-3.49, 8.79, 8.75], [-1.75, 6.55, 8.96], [-1.75, 10.34, 10.31], [-3.5, 7.17, 10.94], [6.99, 4.37, 13.99], [-1.75, 7.56, 14.59], [-1.74, 10.03, 15.95], [6.99, 5.98, 16.18], [-3.5, 8.47, 17.53], [8.76, 5.36, 18.13], [1.76, 1.88, 6.77], [0.0, 4.99, 7.38], [0.01, 2.51, 8.75], [-8.74, 6.55, 8.96], [1.74, 4.06, 10.31], [0.0, 0.9, 10.94], [-0.01, 4.36, 13.97], [1.74, 1.28, 14.59], [1.74, 3.75, 15.95], [-0.01, 5.99, 16.16], [-0.02, 2.19, 17.54], [1.72, 5.36, 18.14], [1.76, 8.16, 6.77], [0.0, 11.27, 7.38], [0.01, 8.79, 8.75], [1.75, 6.55, 8.96], [1.74, 10.34, 10.31], [0.0, 7.17, 10.94], [0.0, 10.64, 13.97], [1.75, 7.55, 14.61], [1.75, 10.04, 15.94], [-0.0, 12.27, 16.15], [0.01, 8.47, 17.53], [-8.73, 5.4, 18.11], [5.25, 8.16, 6.77], [-6.99, 4.99, 7.38], [3.5, 8.79, 8.75], [5.24, 6.55, 8.96], [-5.25, 4.06, 10.31], [3.5, 7.17, 10.94], [-6.99, 4.35, 13.96], [5.24, 7.54, 14.61], [-5.25, 3.76, 15.94], [-7.0, 6.0, 16.13], [3.49, 8.48, 17.54], [-5.25, 5.41, 18.1], [-1.74, 1.88, 6.77], [-3.49, 4.99, 7.38], [-3.49, 2.51, 8.75], [8.74, 6.55, 8.96], [-1.75, 4.06, 10.31], [6.99, 7.17, 10.94], [-3.5, 4.35, 13.96], [-1.76, 1.27, 14.6], [-1.76, 3.76, 15.94], [-3.51, 6.0, 16.13], [-3.51, 2.2, 17.54], [-1.78, 5.4, 18.12], [-3.14, 4.67, 31.98], [-3.14, 6.76, 31.2], [-2.09, 5.72, 29.51], [-2.09, 7.81, 28.65], [-3.14, 4.67, 26.97], [-3.14, 6.76, 26.13], [-2.09, 5.72, 24.43], [-2.09, 7.81, 23.6], [-1.04, 6.77, 21.84], [-3.14, 6.75, 21.26], [5.25, 8.86, 31.98], [-5.24, 4.67, 31.2], [-4.19, 3.62, 29.51], [-4.19, 5.72, 28.65], [5.25, 8.86, 26.97], [-5.24, 4.67, 26.13], [-4.19, 3.62, 24.43], [-4.19, 5.72, 23.6], [-3.14, 4.67, 21.85], [-5.24, 4.65, 21.29], [3.15, 6.77, 31.98], [3.15, 8.86, 31.2], [4.2, 7.81, 29.51], [4.2, 9.9, 28.65], [3.15, 6.76, 26.97], [3.15, 8.86, 26.13], [4.2, 7.81, 24.43], [4.2, 9.9, 23.61], [5.25, 8.86, 21.84], [3.15, 8.86, 21.28], [1.05, 4.67, 31.98], [1.05, 6.76, 31.2], [2.1, 5.72, 29.51], [2.1, 7.81, 28.65], [1.05, 4.67, 26.97], [1.06, 6.76, 26.13], [2.1, 5.72, 24.43], [2.1, 7.81, 23.6], [3.15, 6.76, 21.84], [1.05, 6.77, 21.26], [-5.24, 6.77, 31.98], [-5.24, 8.86, 31.2], [-4.19, 7.81, 29.51], [-4.19, 9.9, 28.65], [-5.24, 6.76, 26.97], [-5.24, 8.86, 26.13], [-4.19, 7.81, 24.42], [-4.19, 9.9, 23.6], [-3.14, 8.86, 21.82], [-5.24, 8.85, 21.26], [-7.34, 4.67, 31.98], [-7.34, 6.76, 31.2], [-6.29, 5.72, 29.51], [-6.29, 7.81, 28.65], [-7.34, 4.67, 26.97], [-7.34, 6.76, 26.13], [-6.29, 5.72, 24.43], [-6.29, 7.81, 23.6], [-5.24, 6.77, 21.84], [-7.33, 6.75, 21.26], [1.05, 8.86, 31.98], [1.05, 10.95, 31.2], [2.1, 9.9, 29.51], [-8.39, 5.72, 28.65], [1.05, 8.86, 26.97], [1.06, 10.95, 26.13], [2.1, 9.9, 24.43], [-8.39, 5.72, 23.6], [-7.33, 4.67, 21.85], [1.04, 10.94, 21.28], [-1.04, 6.77, 31.98], [-1.04, 8.86, 31.2], [0.0, 7.81, 29.51], [0.0, 9.9, 28.65], [-1.05, 6.76, 26.97], [-1.04, 8.86, 26.13], [0.0, 7.81, 24.43], [0.0, 9.9, 23.6], [1.05, 8.86, 21.83], [-1.05, 8.86, 21.26], [3.15, 2.58, 31.98], [3.15, 4.67, 31.2], [4.2, 3.62, 29.51], [4.2, 5.72, 28.65], [3.15, 2.58, 26.97], [3.15, 4.67, 26.13], [4.2, 3.62, 24.42], [4.2, 5.72, 23.6], [5.25, 4.66, 21.83], [3.16, 4.68, 21.26], [-9.44, 6.77, 31.98], [1.05, 2.58, 31.2], [2.1, 1.53, 29.51], [2.1, 3.62, 28.65], [-9.44, 6.76, 26.97], [1.06, 2.58, 26.13], [2.1, 1.53, 24.42], [2.1, 3.62, 23.6], [3.15, 2.57, 21.82], [1.06, 2.58, 21.26], [-1.04, 10.95, 31.98], [9.44, 6.76, 31.2], [0.0, 12.0, 29.51], [0.0, 1.53, 28.65], [-1.05, 10.95, 26.97], [9.45, 6.76, 26.13], [0.0, 12.0, 24.43], [0.01, 1.53, 23.6], [-9.44, 6.76, 21.84], [9.45, 6.77, 21.26], [-3.14, 8.86, 31.98], [7.35, 4.67, 31.2], [-2.09, 9.9, 29.51], [8.4, 5.72, 28.65], [-3.14, 8.86, 26.97], [7.35, 4.67, 26.13], [-2.09, 9.9, 24.42], [8.4, 5.72, 23.6], [-1.04, 10.95, 21.84], [7.34, 4.68, 21.26], [-1.04, 2.58, 31.98], [-1.04, 4.67, 31.2], [0.0, 3.62, 29.51], [0.0, 5.72, 28.65], [-1.05, 2.58, 26.97], [-1.04, 4.67, 26.13], [0.01, 3.62, 24.43], [0.01, 5.72, 23.6], [1.05, 4.66, 21.84], [-1.03, 4.66, 21.28], [7.35, 6.77, 31.98], [-3.14, 2.58, 31.2], [-2.09, 1.53, 29.51], [-2.09, 3.62, 28.65], [7.35, 6.76, 26.97], [-3.14, 2.58, 26.13], [-2.09, 1.53, 24.43], [-2.09, 3.62, 23.61], [-1.05, 2.57, 21.83], [-3.13, 2.58, 21.27], [5.25, 4.67, 31.98], [5.25, 6.76, 31.2], [6.3, 5.72, 29.51], [6.3, 7.81, 28.65], [5.25, 4.67, 26.97], [5.25, 6.76, 26.13], [6.3, 5.72, 24.43], [6.3, 7.81, 23.6], [7.34, 6.76, 21.84], [5.25, 6.78, 21.27]], "largest_force_eV_per_A": 0.043}, "notes_on_the_results": {"warnings": ["WTe₂ has few states at its Fermi level, which its faces, strain or doping can therefore move, and it's calculated without spin–orbit coupling."]}, "run_times": ["structure search with the learned potential PET-MAD and D3 (222 atoms): 468 s on 16 vCPUs (AMD EPYC).", "r²SCAN+rVV10 relaxation of a slab in our DFT code, 3 runs (72 to 222 atoms): 144 to 1,779 s each on 16 vCPUs (AMD EPYC, Intel Xeon).", "r²SCAN+rVV10 single point of a slab in our DFT code (222 atoms): 417 s on 60 vCPUs (Intel Xeon).", "r²SCAN+rVV10 single point of a slab in our DFT code, 2 runs (72 to 150 atoms): 118 to 129 s each on 16 vCPUs (AMD EPYC, Intel Xeon)."]}